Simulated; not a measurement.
{"formula": "Rb2Hg2SnTe4", "space_group": "C2/m", "property": "band gap", "method": {"name": "HSE06, without phonons or spin–orbit coupling, but for the values that name the coupling", "program": "dft", "known_error": "In our tests on 27 semiconductors to which it gave under 1 eV, HSE06 missed the measured gap by 0.2 eV on average."}, "notes": ["HSE06's band edges were sought on its k-mesh, at points where the ground state's bands lie at or near their edges, and where its own levels pointed to a narrower gap. So a place that symmetry doesn't fix is usually taken from those bands, and is only rough.", "The change that spin–orbit coupling makes to the gap is from HSE06 made self-consistent with it.", "Coordinates of k are in the reciprocal axes of the conventional cell."], "structure": {"cell": {"a": 17.044, "b": 4.646, "c": 8.559, "beta": 109.46}, "sites": [["Rb", "4i", 0.1297, 0, 0.5712], ["Hg", "4i", 0.334, 0, 0.0225], ["Sn", "2a", 0, 0, 0], ["Te", "4i", 0.2006, 0, 0.1894], ["Te", "4i", 0.4922, 0, 0.2533]], "relaxed_in": "r²SCAN+rVV10", "starting_structure": "a calculated one from the Alexandria database"}, "values": {"band_gap_eV": 0.75, "gap_type": "indirect", "valence_top_at": "near k = (0.79, 0.22, −0.48)", "conduction_bottom_at": "near k = (0.11, 0, −0.11)", "least_direct_gap_eV": 1.21, "least_direct_gap_at": "near k = (0, 0.12, 0.5)", "band_gap_with_spin_orbit_eV": 0.73, "least_direct_gap_with_spin_orbit_eV": 1.16}, "ground_state": {"method": "r²SCAN+rVV10", "program": "dft", "energy_above_hull_meV_per_atom": 28, "band_gap_eV": 0.36, "band_gap_with_spin_orbit_eV": 0.36, "magnetic_order": "none"}, "run_times": {"this_property": ["HSE06 single point with band energies (9 atoms, 72 k-points, bands at 7 k-points): 31 s on 32 vCPUs (Intel Xeon).", "HSE06 single point with band energies (9 atoms, 12 k-points, bands at 3 k-points): 15 s on 16 vCPUs (Intel Xeon).", "HSE06+SOC single point with band energies (9 atoms, 12 k-points, bands at 3 k-points): 2.3 min on 16 vCPUs (Intel Xeon).", "Together these used 58 vCPU-minutes."]}}